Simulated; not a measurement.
{"formula": "ZnMn2O4", "space_group": "I4_1/amd", "property": "lattice thermal conductivity", "of": {"temperature_K": 600}, "method": {"name": "the phonons' Boltzmann equation with three-phonon, four-phonon and isotope scattering but none by spins, and wave-like tunnelling between branches, on forces from r²SCAN+U", "program": "The DFT code, phono3py 4.13 and FourPhonon 1.3, with our own scripts for the force constants", "known_error": "In our test of r²SCAN near 300 K on 44 crystals that are bonded in three dimensions, it lay typically 13% above single crystals' measured values and 50% above polycrystals', and one in ten was off by a factor of 2. None of those was a metal or a magnet, or held hydrogen."}, "notes": ["The conductivity is a mean over directions, for the perfect lattice as it is at 0 K, whether or not that survives to this temperature.", "The force constants were fitted to the forces in 72 randomly displaced supercells, with Born charges found by perturbation theory with PBEsol+U, on the crystal as relaxed in that, with a U of 3.9 eV on Mn.", "The strongest bonds set the cubic forces' share, which says little of a loosely held atom.", "The carriers' medians are weighted by the heat that each mode carries, and that of the free path needn't be the product of the other two. These medians follow whichever modes still carry the heat, so more scattering can raise them.", "Branches are counted from the lowest at each wavevector.", "The phonons' mesh has 490 wavevectors, and a listed mode's share of the heat is that of all its equivalent wavevectors together. The modes nearest Γ also stand for the longer waves that the mesh misses, so their shares, and those of the lowest frequencies, depend on the mesh.", "Tunnelling between branches is in the conductivity, and is left out of the shares of the heat and of the medians.", "The heat capacity and the diffusivity too are the vibrations' alone.", "Wavevectors q are in the reciprocal axes of the conventional cell.", "The remaining notes are on the crystal's structure and ground state.", "In our tests on oxides, the gap in r²SCAN with a U missed measured ones by 0.5 eV on average, and was about as often too wide as too narrow.", "r²SCAN+U can choose the wrong magnetic order, or give one to a crystal that really has none."], "caution": "The crystal's structure or ground state is in some doubt; see the notes after the results.", "structure": {"origin_choice": 2, "cell": {"a": 5.721, "c": 9.265}, "sites": [["Zn", "4a", 0, 0.75, 0.125], ["Mn", "8d", 0, 0, 0.5], ["O", "16h", 0, 0.0237, 0.2546]], "relaxed_in": "r²SCAN+U (U = 1.7 eV on Mn)", "starting_structure": "a calculated one from the Materials Project"}, "values": {"conductivity_W_per_m_K": 8.8, "conductivity_by_axis_W_per_m_K": {"a": 10, "b": 10, "c": 5.7}, "isotopically_pure_conductivity_W_per_m_K": 8.8, "conductivity_in_100_nm_grains_W_per_m_K": 5.9, "conductivity_by_axis_within_one_100_nm_grain_W_per_m_K": {"a": 7.1, "b": 7.1, "c": 3.4}, "frequency_below_which_heat_is_carried_in_100_nm_grains_cm-1": {"50%": 91, "90%": 350}, "percent_of_heat_by_the_lowest_three_branches_in_100_nm_grains": 69, "lattice_thermal_diffusivity_mm2_per_s": 2.5, "isochoric_heat_capacity_MJ_per_m3_K": 3.55, "heat_carriers": {"median_free_path_nm": 46, "median_speed_km_per_s": 3.3, "median_lifetime_ps": 10, "percent_of_heat_capacity_that_carries_half_the_heat": 0.7}, "frequency_below_which_heat_is_carried_cm-1": {"50%": 75, "90%": 264}, "percent_of_heat_by_frequency_cm-1": {"0 to 50": 23, "50 to 100": 49, "100 to 150": 11, "150 to 200": 3, "200 to 250": 2, "250 to 300": 4, "300 to 350": 2, "350 to 400": 1, "400 to 450": 2, "over 450": 4}, "percent_of_heat_by_branch": {"1": 28, "2": 33, "3": 18, "4": 2, "5": 1, "6": 1, "7 to 42": 16}, "modes_that_carry_the_most_heat": [{"branch": 3, "at": "q = (1/7, 0, 0)", "equivalent_wavevectors": 4, "frequency_cm-1": 62, "speed_km_per_s": 6.9, "lifetime_ps": 21, "percent_of_heat": 5.5}, {"branch": 1, "at": "q = (1/7, 0, 0)", "equivalent_wavevectors": 4, "frequency_cm-1": 24, "speed_km_per_s": 2.9, "lifetime_ps": 95, "percent_of_heat": 4.4}, {"branch": 2, "at": "q = (1/7, 0, 0)", "equivalent_wavevectors": 4, "frequency_cm-1": 30, "speed_km_per_s": 3.6, "lifetime_ps": 58, "percent_of_heat": 4.1}, {"branch": 1, "at": "q = (1/7, 0, 1/5)", "equivalent_wavevectors": 8, "frequency_cm-1": 34, "speed_km_per_s": 3.0, "lifetime_ps": 49, "percent_of_heat": 3.9}, {"branch": 3, "at": "q = (1/7, 0, 1/5)", "equivalent_wavevectors": 8, "frequency_cm-1": 75, "speed_km_per_s": 6.6, "lifetime_ps": 10, "percent_of_heat": 3.9}, {"branch": 2, "at": "q = (1/7, 1/7, 1/5)", "equivalent_wavevectors": 8, "frequency_cm-1": 57, "speed_km_per_s": 3.9, "lifetime_ps": 26, "percent_of_heat": 3.1}, {"branch": 3, "at": "q = (1/7, 1/7, 1/5)", "equivalent_wavevectors": 8, "frequency_cm-1": 90, "speed_km_per_s": 6.1, "lifetime_ps": 8.3, "percent_of_heat": 2.4}, {"branch": 2, "at": "q = (2/7, 1/7, 1/5)", "equivalent_wavevectors": 16, "frequency_cm-1": 75, "speed_km_per_s": 3.9, "lifetime_ps": 12, "percent_of_heat": 2.4}], "heat_capacity_weighted_anharmonic_linewidth_percent_of_frequency": 3.1, "cubic_forces_at_classical_thermal_displacements_percent_of_harmonic": 22, "four_phonon_percent_of_heat_carrying_phonons_scattering": 11, "tunnelling_percent_of_conductivity": 8}, "ground_state": {"method": "r²SCAN+U", "program": "dft", "energy_above_hull_meV_per_atom": 0, "magnetic_order": "antiferromagnetic"}, "notes_on_the_results": {"notes": ["The forces are those of the antiferromagnetic state that was calculated, at 0 K. Its spins or orbitals then have less symmetry than the crystal, so the fit averages the force constants over their domains, and misses the harmonic forces by 2.3%. Heat that the spins carry is left out, and so is their scattering of phonons. That scattering would lower the lattice's part, above all where the spins are disordered. In our test at 300 K, MnF₂, MnO and MnTe, and NiO and Fe₂O₃ with a U, came out at 0.7 to 1.4 times their measured conductivities, but Cr₂O₃ at 3.4 times.", "The conductivity would be 11% higher without four-phonon scattering, and unchanged in the relaxation-time approximation.", "Our own correction for the longest sound waves, which phono3py's mesh samples poorly, gives 14% of the conductivity.", "The grains' walls are taken to scatter every phonon. The conductivity in grains includes 0.70 W/(m K) of tunnelling, which was calculated again with the walls' scattering added to the modes' widths. The values by axis within one grain include tunnelling.", "Tunnelling isn't calculated again for the mean values without four-phonon scattering and with one isotope of each element, but is held at 0.70 W/(m K).", "By the fitted force constants, the lowest optical mode at Γ is 128 cm⁻¹, with 72% of its kinetic energy on Mn, 17% on O and 11% on Zn; and the lowest mode of the waves that double the cell, at q = (1/2, 0, 1/2), is 91 cm⁻¹, moving the atoms mostly perpendicular to c, with 58% of its kinetic energy on Mn, 28% on O and 14% on Zn. A mode can be low because its atoms are heavy, so these shares needn't show which atom is held most loosely.", "A separate calculation of its harmonic spectrum, by frozen waves, found no imaginary mode at its own wavevectors.", "The remaining notes are on the crystal's structure and ground state.", "The crystal's relaxation began in space group C2/m with 14 atoms in the primitive cell, and ended within 0.03 Å of the higher symmetry of space group I4_1/amd.", "In its magnetic order, a distortion strains the crystal by up to 0.4%, which is averaged out in the structure that is given."]}, "run_times": {"this_property": ["Drawing of randomly displaced supercells: 1 s on 4 vCPUs (AMD EPYC).", "r²SCAN+U single point, 76 runs (spin-polarised): from 8 s (42 atoms, 12 k-points) to 1.8 min (70 atoms, 12 k-points) on 16 vCPUs, summing to 51 min.", "PBEsol+U single point, 4 runs (14 atoms, spin-polarised): from 7 s (32 k-points, light settings) to 23 s (4×4×4 k-mesh) on 4 vCPUs (Intel Xeon), summing to 50 s.", "PBEsol+U single point (14 atoms, 245 k-points, spin-polarised): 11 s on 16 vCPUs (Intel Xeon).", "PBEsol+U search for the lowest filling of the orbitals, 2 runs (14 atoms, 16 k-points, spin-polarised, light settings): 7 to 9 s each on 4 vCPUs (Intel Xeon).", "PBEsol+U relaxation (14 atoms, 4×4×4 k-mesh, spin-polarised, 5 steps): 25 s on 16 vCPUs (Intel Xeon).", "PBEsol+U single point with band energies, 3 runs (14 atoms, 245 k-points, spin-polarised): from 12 s (bands at 68 k-points) to 26 s (bands at 60 k-points) on 16 vCPUs (Intel Xeon), summing to 56 s.", "PBEsol+U DFPT permittivity and Born charges with their ground state (14 atoms, 144 k-points, further k-points of its own for the field's response, spin-polarised): 1.8 min on 16 vCPUs (Intel Xeon).", "phono3py and FourPhonon, phonon Boltzmann transport with three-phonon scattering and randomly sampled four-phonon processes, after a fit of force constants to given forces (14 atoms, 490 three-phonon q-points): 2.2 min on 16 vCPUs (Intel Xeon).", "Together these used 15 vCPU-hours."]}}